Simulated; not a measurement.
{"formula": "C10H8N4S", "space_group": "P3_221", "property": "refractive index and optical absorption", "method": {"name": "r²SCAN+rVV10 by independent particles, moved to HSE06's gap, without excitons, local fields, phonons or spin–orbit coupling", "program": "dft", "known_error": "In our tests on three crystals of molecules or rare-gas atoms the refractive index was 6 to 9% too high, partly because their relaxed cells are denser than the measured ones."}, "notes": ["The onsets rest on HSE06's gap, which is too narrow in such crystals, and leave out excitons, which lower a real edge and so take back much of that error, or reverse it. In our two tests, that gap lay 0.3 and 0.4 eV above the measured edge of absorption.", "The remaining notes are on the crystal's structure and ground state.", "In a crystal of molecules, the gap in r²SCAN+rVV10 was typically 35 to 45% narrower than by G₀W₀ in our tests."], "values": {"refractive_index_at_long_wavelengths": 1.8, "electronic_permittivity": 3.23, "refractive_index_at_589_nm": 1.84, "refractive_index_at_589_nm_by_polarisation": {"across c": 1.83, "along c": 1.85}, "birefringence_at_long_wavelengths": 0.024, "birefringence_at_589_nm": 0.026, "abbe_number": 28, "onset_of_direct_absorption_at_1_per_μm_eV": 4.87, "onset_above_band_gap_eV": 0.03, "onset_of_direct_absorption_at_10_per_μm_eV": 5.04, "direct_absorption_at_589_nm_per_μm": 0, "efficiency_of_an_ideal_solar_cell_0.5_μm_thick_by_direct_absorption_percent": 0.0}, "structure": {"cell": {"a": 7.057, "c": 16.464}, "sites": [["C", "6c", 0.0492, 0.1368, 0.6115], ["C", "6c", 0.0788, 0.8408, 0.3652], ["C", "6c", 0.1535, 0.6622, 0.4803], ["C", "6c", 0.2067, 0.6019, 0.7607], ["C", "6c", 0.3314, 0.6898, 0.3665], ["H", "6c", 0.0402, 0.6746, 0.5211], ["H", "6c", 0.0351, 0.4811, 0.7583], ["H", "6c", 0.1484, 0.2609, 0.5674], ["H", "6c", 0.278, 0.6527, 0.9697], ["N", "6c", 0.1738, 0.7256, 0.401], ["N", "6c", 0.2857, 0.5872, 0.498], ["S", "3a", 0.1474, 0, "2/3"]], "relaxed_in": "r²SCAN+rVV10", "starting_structure": "a measured one from the Crystallography Open Database"}, "ground_state": {"method": "r²SCAN+rVV10", "program": "dft", "energy_above_hull_meV_per_atom": 264, "magnetic_order": "none"}, "notes_on_the_results": {"notes": ["Every transition is moved up by 0.83 eV, which makes the least direct gap 4.86 eV, as in HSE06. That is also its band gap, to within 0.02 eV.", "The transition across r²SCAN+rVV10's least direct gap, at A, is weak: its Kane energy 2|p|²/m is 0.06 eV, as a mean over polarisations (0.08 across c and 0.00 along c). That is summed over the 2 transitions within about 0.03 eV of the lowest. The first transition at that point whose mean Kane energy is 1 eV or more lies 0.82 eV higher.", "Up to 12 eV, the mean ε₂, smoothed by 0.1 eV, has peaks of 4.4 at 5.8 eV, 4.1 at 7.4 eV and 1.7 at 8.4 eV.", "The remaining notes are on the crystal's structure and ground state.", "Its volume ends 7% smaller than in the measured structure from which it began. The calculation leaves out thermal and zero-point expansion."]}, "run_times": {"this_property": ["HSE06 single point with band energies (69 atoms, 9 k-points, bands at 5 k-points): 73 s on 16 vCPUs (Intel Xeon).", "r²SCAN+rVV10 single point with independent-particle optics (69 atoms, 36 k-points, 281 bands, k·p interpolation between the k-points): 70 s on 16 vCPUs (Intel Xeon).", "r²SCAN+rVV10 single point with independent-particle optics (69 atoms, 36 k-points, 1 k-point for the optics, 105 empty bands): 38 s on 16 vCPUs (Intel Xeon).", "Together these used 48 vCPU-minutes."]}}